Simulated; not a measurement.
{"formula": "PdRuO4", "space_group": "P2_1/c", "property": "Mössbauer parameters", "of": {"nucleus": "99Ru"}, "method": {"name": "r²SCAN", "program": "dft", "known_error": "In our tests its isomer shifts missed 11 measured ones by 0.06 mm/s on average, of a range of 1.9."}, "notes": ["The parameters are for atoms at rest. Velocities are for the γ ray of 89.4 keV. The coupling is eQVzz, for the excited level's tabulated quadrupole moment Q of +231 mb (Stone, IAEA, INDC(NDS)-0833, 2021).", "The hyperfine field rests on the calculated magnetic order, leaves out its orbital and dipolar parts, which can be as large, and isn't given as a value. In our tests on two oxides, with parallel spins, it was 0.9 and 2.9 times the measured one.", "The isomer shift is against Ru metal, from the density at the nucleus by a straight line that is fitted to the measured shifts of 11 sites. Four of those are complex ions, which we calculated in salts of our own choice. We haven't compared this nucleus's calculated couplings with measured ones.", "The gradients are those of the magnetic state, whose order, uneven filling of the orbitals or slight distortion can give a site a gradient or an asymmetry that the structure's symmetry forbids.", "The gradient at Ru depends on how its open d shell is filled, which spin–orbit coupling, left out here, can change. In our tests on four salts of Fe with nearly degenerate d orbitals, the splittings were mostly 1.6 to 3 times too large.", "The remaining notes are on the crystal's structure and ground state.", "r²SCAN can choose the wrong magnetic order, or give one to a crystal that really has none."], "caution": "The crystal's structure or ground state is in some doubt; see the notes after the results.", "structure": {"cell": {"a": 5.431, "b": 4.595, "c": 5.448, "beta": 110.72}, "sites": [["Pd", "2a", 0, 0, 0], ["Ru", "2d", 0.5, 0, 0.5], ["O", "4e", 0.1487, 0.1684, 0.3598], ["O", "4e", 0.3589, 0.6865, 0.652]], "relaxed_in": "r²SCAN", "starting_structure": "a calculated one from the Alexandria database"}, "values": {"sites": {"Ru": {"isomer_shift_mm_per_s": -0.15, "quadrupole_coupling_mm_per_s": 0.94, "Vzz_1e21_V_per_m2": 12.2, "asymmetry": 0.78, "Vzz_axis": "towards a neighbouring O", "contact_hyperfine_field_T": null}}}, "ground_state": {"method": "r²SCAN", "program": "dft", "energy_above_hull_meV_per_atom": 0, "magnetic_order": "antiferromagnetic"}, "notes_on_the_results": {"notes": ["At Ru the calculation gives a contact hyperfine field of size 29.3 T.", "By Löwdin's projections, Ru's d orbitals hold 6.17 electrons, and dxy + dx²−y² − (dxz + dyz)/2 − dz² is +0.39, with z along the axis of Vzz. These counts move charge from anions to cations, so they compare only between sites with like neighbours, and to about 0.03 electron. A positive imbalance makes Vzz more positive, but uneven p orbitals, which aren't counted, often outweigh it.", "The remaining notes are on the crystal's structure and ground state.", "Without a U, the gap in r²SCAN of a compound with moments on an open d shell can be several times too narrow.", "The ground state leaves out spin–orbit coupling, which is strong on Ru, and can change or remove the moments, and with them the order and any gap."]}, "run_times": {"this_property": ["r²SCAN single point with electric field gradients (24 atoms, 168 k-points, spin-polarised): 28 s on 16 vCPUs (AMD EPYC).", "r²SCAN single point (24 atoms, 168 k-points, spin-polarised): 22 s on 16 vCPUs (AMD EPYC).", "Together these used 13 vCPU-minutes."]}}